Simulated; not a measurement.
{"formula": "ZnIn2Ga9", "space_group": "P4/mmm", "property": "plasma frequency and Fermi velocity", "method": {"name": "r²SCAN", "program": "The DFT code and BoltzTraP2 26.3.1", "known_error": "In our tests on 28 metals, its plasma frequencies missed the measured ones by 13% in the median and were mostly too high, most of all in the magnets Fe and FeSn, at 1.7 and 2.6 times the measured."}, "notes": ["BoltzTraP2 interpolated the bands from 1467 irreducible k-points. The sums over the Fermi surface are at 300 K, without spin–orbit coupling. The plasma frequency is Drude's, unscreened. All electrons are taken to have one mean free path λ, which isn't calculated. Correlations that make electrons heavier are left out."], "caution": "The crystal's structure or ground state is in some doubt; see the notes after the results.", "values": {"plasma_frequency_eV": 8.29, "rms_fermi_velocity_1e5_m_per_s": 11.6, "resistivity_times_mean_free_path_1e-16_ohm_m2": 8.79, "lowest_plasma_frequency_eV": 5.64, "highest_plasma_frequency_eV": 9.34, "resistivity_times_mean_free_path_along_best_axis_1e-16_ohm_m2": 7.1, "resistivity_times_mean_free_path_along_worst_axis_1e-16_ohm_m2": 16.8}, "structure": {"cell": {"a": 3.836, "c": 15.88}, "sites": [["Zn", "1a", 0, 0, 0], ["In", "2g", 0, 0, 0.2925], ["Ga", "1c", 0.5, 0.5, 0], ["Ga", "2e", 0, 0.5, 0.5], ["Ga", "2h", 0.5, 0.5, 0.3709], ["Ga", "4i", 0, 0.5, 0.1382]], "relaxed_in": "r²SCAN", "starting_structure": "a calculated one from the Alexandria database"}, "ground_state": {"method": "r²SCAN", "program": "dft", "energy_above_hull_meV_per_atom": 119, "magnetic_order": "none"}, "notes_on_the_results": {"notes": ["The plasma frequency is 9.34 eV in the ab plane and 5.64 along c, with a root mean square of 8.29. On their own k-mesh, these sums have 0.38 states per eV and atom at the Fermi level.", "The resistivity times λ is 7.10 × 10⁻¹⁶ Ω m² in the ab plane and 16.8 along c, with a harmonic mean of 8.79.", "The remaining notes are on the crystal's structure and ground state.", "The crystal's relaxation moved far from the starting structure."]}, "run_times": {"this_property": ["r²SCAN single point with band energies (12 atoms, 200 k-points, bands at 44 k-points): 23 s on 4 vCPUs (Intel Xeon).", "r²SCAN single point with band energies, 8 runs (12 atoms, 200 k-points): from 10 s (bands at 98 k-points) to 57 s (bands at 1,467 k-points) on 16 vCPUs, summing to 3.5 min.", "BoltzTraP2, band interpolation and Boltzmann transport, 5 runs (12 atoms, 12 bands): from 15 s (98 irreducible k-points) to 39 s (598 irreducible k-points) on 4 vCPUs (Intel Xeon), summing to 2.0 min.", "Together these used 66 vCPU-minutes."]}}